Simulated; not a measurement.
{"material": "NiSn with Cu on 4 of 10 Ni sites and Pb on 5 of 10 Sn sites", "family": "alloyed compounds of solder joints and wire bonds", "design": {"compound": "NiSn", "pad_additive": "Cu", "pad_percent": 40, "solder_additive": "Pb", "solder_percent": 50}, "formula": "Ni6Cu4Sn5Pb5", "started_from": "a structure of the plain compound from a list of calculated crystals, which a learned potential may have relaxed", "space_group_of_that_start": "P6_3/mmc", "method": "r²SCAN, at 0 K, with the cell and atoms relaxed and without spin–orbit coupling", "check_against_measurements": {"summary": "For plain compounds the change of volume passed its check against diffraction, where differences between two missed by 1.6 percentage points (root mean square, 106 crystals), or 2.1 for those of Fe and Co (19). So did an additive's effect on it in alloys without Fe or Co, missing by 0.8 in 10 series. The heat was compared with calorimetry on 52 crystals, and on 11 additions, whose effects it missed by 3.7 kJ for each mole of atoms, against a bar of 2.5, and the energy above rivals is unchecked.", "properties": {"change of volume": {"bar": "missed, with an error in an additive's effect of 1.01 percentage points in alloys with Fe or Co, the only ones that missed, against a bar of 1 and 1.7 for predicting no change", "least_change_taken_as_resolved": "2.2 percentage points"}, "heat of reaction": {"bar": "missed, with an error in a change of 11 kJ for each mole of atoms, against a bar of 8 and 27 for predicting no change", "least_change_taken_as_resolved": "11.1 kJ/mol of atoms"}}}, "warnings": "The compound is in the lowest of the ordered structures that were tried, which isn't always the one that is known, and it may form only when hot or under pressure. Most measured compounds of Cu, Ni, Fe and Co give out more heat than is calculated, so a positive heat needn't mean that one doesn't form. The rivals are the elements and a list of binary compounds, calculated in the same way, with no solid solutions or ternary compounds. Phonons aren't tested.", "volume_change_on_forming_from_the_solid_elements_percent": -8.25, "heat_of_formation_kJ_per_mole_of_atoms": -3.33, "energy_above_its_rivals_kJ_per_mole_of_atoms": 10.97, "rivals_lowest_mixture_by_shares_of_the_atoms": {"Cu": 0.2, "Pb": 0.25, "Ni3Sn2": 0.25, "NiSn": 0.3}, "largest_move_of_an_atom_on_relaxing_angstrom": 0.11, "largest_strain_of_the_cells_shape_percent": 0.7, "passes_the_test_of_stability": false, "test_of_stability": "On relaxing, no atom moves by over 0.6 Å and the cell's shape strains by at most 12%. The crystal also lies at most 5 kJ for each mole of atoms above its rivals, or, if the compound without additives already lies above its own rivals, at most 5 kJ more than that.", "volume_cubic_angstrom_per_atom": 18.464, "density_g_per_cm3": 10.054, "structure_before_relaxing": {"cell_angstrom": [[6.5766, 0.0, 0.0], [0.0, 7.057, 0.0], [-0.2662, -3.5285, 7.9957]], "symbols": ["Cu", "Ni", "Pb", "Sn", "Cu", "Ni", "Pb", "Sn", "Cu", "Ni", "Sn", "Pb", "Ni", "Ni", "Sn", "Pb", "Cu", "Ni", "Pb", "Sn"], "fractional_positions": [[0.8, 0.4, 0.8], [0.5, 0.5, -0.0], [0.45, 0.18333, 0.7], [0.15, 0.61667, 0.9], [0.6, 0.8, 0.6], [0.3, 0.9, 0.8], [0.25, 0.58333, 0.5], [0.95, 0.01667, 0.7], [0.4, 0.2, 0.4], [0.1, 0.3, 0.6], [0.05, 0.98333, 0.3], [0.75, 0.41667, 0.5], [0.0, 0.0, 0.0], [0.7, 0.1, 0.2], [0.65, 0.78333, 0.9], [0.35, 0.21667, 0.1], [0.2, 0.6, 0.2], [0.9, 0.7, 0.4], [0.85, 0.38333, 0.1], [0.55, 0.81667, 0.3]]}, "structure_after_relaxing": {"cell_angstrom": [[6.5497, -0.0067, 0.0345], [-0.0072, 7.0657, -0.0067], [-0.2197, -3.5402, 7.9819]], "symbols": ["Cu", "Ni", "Pb", "Sn", "Cu", "Ni", "Pb", "Sn", "Cu", "Ni", "Sn", "Pb", "Ni", "Ni", "Sn", "Pb", "Cu", "Ni", "Pb", "Sn"], "fractional_positions": [[0.807, 0.40447, 0.80339], [0.49786, 0.51451, 0.00149], [0.44467, 0.18826, 0.70727], [0.15651, 0.62072, 0.8945], [0.60724, 0.80506, 0.60389], [0.30462, 0.89248, 0.80033], [0.2421, 0.5837, 0.50273], [0.96485, 0.01198, 0.70282], [0.39302, 0.18532, 0.39513], [0.09725, 0.29083, 0.60122], [0.03444, 0.98777, 0.29881], [0.75589, 0.41272, 0.49393], [-0.00493, -0.01185, -0.00454], [0.69562, 0.08939, 0.19822], [0.64854, 0.78899, 0.90663], [0.34739, 0.21123, 0.09289], [0.20178, 0.61537, 0.19911], [0.89957, 0.71575, 0.40278], [0.84457, 0.38028, 0.10465], [0.56201, 0.81302, 0.29476]]}, "additives_sites": "One ordered arrangement, the lowest that the learned potential PET-MAD found on relaxing candidates. It also gave the starting volume.", "run_times": ["search of arrangements with the learned potential PET-MAD (20 atoms): 86 s on 16 vCPUs (Intel Xeon).", "r²SCAN relaxation of the cell, 2 runs (20 atoms): 1,866 to 3,172 s each on 16 vCPUs (Intel Xeon).", "r²SCAN bands in the DFT code (20 atoms): 176 s on 16 vCPUs (AMD EPYC)."]}